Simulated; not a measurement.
{"formula": "Cs2Hg2CrBr4", "space_group": "I4/mmm", "property": "refractive index and optical absorption", "method": {"name": "r²SCAN+rVV10 by independent particles, moved to HSE06's gap, without excitons, local fields, phonons or spin–orbit coupling", "program": "dft", "known_error": "We have no test on magnets, and in our tests on 54 other crystals with direct gaps over 1.2 eV, it missed the refractive index measured below the gap by 3% on average."}, "notes": ["The onsets share the error of HSE06's gap. In our tests on 44 magnetic insulators of 3d metals, HSE06 missed the measured gap, mostly an edge of absorption, by 0.7 eV on average, and was usually too wide.", "The remaining notes are on the crystal's structure and ground state.", "Without a U, the gap in r²SCAN+rVV10 of a compound with moments on an open d shell can be several times too narrow.", "r²SCAN+rVV10 can choose the wrong magnetic order, or give one to a crystal that really has none."], "caution": "Some of these results are doubtful; see the notes after them.", "structure": {"cell": {"a": 8.074, "c": 9.134}, "sites": [["Cs", "4d", 0, 0.5, 0.25], ["Hg", "4e", 0, 0, 0.3245], ["Cr", "2a", 0, 0, 0], ["Br", "8h", 0.2218, 0.2218, 0]], "relaxed_in": "r²SCAN+rVV10", "starting_structure": "a calculated one from the Alexandria database"}, "values": {"refractive_index_at_long_wavelengths": 2.1, "electronic_permittivity": 4.43, "refractive_index_at_589_nm": 2.32, "refractive_index_at_589_nm_by_polarisation": {"across c": 2.11, "along c": 2.67}, "birefringence_at_long_wavelengths": 0.277, "birefringence_at_589_nm": 0.571, "abbe_number": null, "onset_of_direct_absorption_at_1_per_μm_eV": 2.32, "onset_above_band_gap_eV": 0.1, "onset_of_direct_absorption_at_10_per_μm_eV": 2.39, "direct_absorption_at_589_nm_per_μm": 0, "efficiency_of_an_ideal_solar_cell_0.5_μm_thick_by_direct_absorption_percent": 13.3}, "ground_state": {"method": "r²SCAN+rVV10", "program": "dft", "energy_above_hull_meV_per_atom": 30, "magnetic_order": "antiferromagnetic"}, "notes_on_the_results": {"notes": ["Every transition is moved up by 1.26 eV, which makes the least direct gap 2.31 eV, as in HSE06. The band gap in HSE06 is 2.22 eV, and without phonons nothing is absorbed between the two.", "The transition across r²SCAN+rVV10's least direct gap is forbidden or nearly so: its Kane energy 2|p|²/m is under 0.01 eV. The first transition at that point whose mean Kane energy is 1 eV or more lies 0.59 eV higher. But absorption is strong just above that gap, so the transition across the least direct gap doesn't describe the edge.", "Some polarisation reaches 1 per μm at 2.31 eV, and at 2.46 eV all of them do, a spread of 0.14 eV. By axis, it is first reached at 2.36 eV across c and 2.31 eV along c.", "Up to 9 eV, the mean ε₂, smoothed by 0.1 eV, has peaks of 1.6 at 2.5 eV, 3.4 at 3.6 eV, 2.7 at 4.5 eV and 4.4 at 6.2 eV.", "The mean index doesn't rise from 656 nm to 486, where it is 2.24 and 2.09, so it has no Abbe number.", "Sunlight (AM1.5G) offers 10.2 mA/cm² above the band gap of 2.22 eV, of which a film 500 nm thick on a mirror, with no reflection at its front, absorbs 7.6 by direct transitions. With only the radiative loss of a perfect absorber with that gap, a film's efficiency would be 13.3%. That is as uncertain as the absorption near the edge.", "The shift exceeds the gap that it corrects, so the strength of the absorption near the edge is uncertain. Where that absorption is strong, the index is uncertain too, even at long wavelengths. In a magnet one shift for all transitions is crude, and those within an ion's own shell, which colour many such crystals, are missing. If p, d or f levels of Hg form a band edge, spin–orbit coupling mixes them, which can brighten a weak or forbidden transition, though not one that parity forbids, and can shrink the spread between polarisations.", "The order of its spins splits polarisations that the given structure makes alike, so the spread of the onsets is unsure, and the birefringence may owe something to that order."]}, "run_times": {"this_property": ["HSE06 single point with band energies (36 atoms, 9 k-points, bands at 3 k-points, spin-polarised): 2.2 min on 32 vCPUs (Intel Xeon).", "r²SCAN+rVV10 single point with independent-particle optics (36 atoms, 64 k-points, 16-point k-mesh for the optics, 424 bands, k·p interpolation between the k-points, spin-polarised): 4.8 min on 16 vCPUs (Intel Xeon).", "r²SCAN+rVV10 single point with independent-particle optics (36 atoms, 64 k-points, 1 k-point for the optics, 78 empty bands, spin-polarised): 3.4 min on 16 vCPUs (Intel Xeon).", "Together these used 3.3 vCPU-hours."]}}